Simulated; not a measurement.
{"formula": "HfTi2ZnN", "space_group": "P4/mmm", "property": "electric field gradients and quadrupole couplings", "method": {"name": "r²SCAN", "program": "dft", "known_error": "In our tests on 74 crystals, none a known magnet or with a U, 83 quadrupole couplings lay typically 10% from the measured ones, but small ones can be far off, and in four salts with nearly degenerate d orbitals Fe's Mössbauer splittings were mostly 1.6 to 3 times too large."}, "notes": ["The gradients are for atoms at rest. Vzz is the tensor's principal value of largest size. A coupling is the size of eQVzz/h, for the isotope's tabulated quadrupole moment Q (Stone, IAEA, INDC(NDS)-0833, 2021).", "Spin–orbit coupling is left out, which can move the gradients at and beside Hf. In our tests it moved some heavy elements' by next to nothing, and Bi's in Bi₂Se₃ by over half.", "The gradients are those of the magnetic state, whose order, uneven filling of the orbitals or slight distortion can give a site a gradient or an asymmetry that the structure's symmetry forbids. Where it makes a site's atoms differ, the largest is given. An NQR line leaves out the hyperfine field of that order, which would split it."], "caution": "Some of these results are doubtful; see the notes after them.", "structure": {"cell": {"a": 4.086, "c": 4.4}, "sites": [["Hf", "1a", 0, 0, 0], ["Ti", "2e", 0, 0.5, 0.5], ["Zn", "1c", 0.5, 0.5, 0], ["N", "1b", 0, 0, 0.5]], "relaxed_in": "r²SCAN", "starting_structure": "a calculated one from the Alexandria database"}, "values": {"sites": {"Hf": {"Vzz_1e21_V_per_m2": -29.5, "asymmetry": 0.0, "isotope": "177Hf", "quadrupole_coupling_size_MHz": 2404, "highest_NQR_line_MHz": 515}, "Ti": {"Vzz_1e21_V_per_m2": -9.38, "asymmetry": 0.15, "isotope": "49Ti", "quadrupole_coupling_size_MHz": 56.0, "highest_NQR_line_MHz": 12.0}, "Zn": {"Vzz_1e21_V_per_m2": 1.3, "asymmetry": 0.0, "isotope": "67Zn", "quadrupole_coupling_size_MHz": 3.83, "highest_NQR_line_MHz": 1.15}, "N": {"Vzz_1e21_V_per_m2": 0.85, "asymmetry": 0.0, "Vzz_axis": "along c (towards a neighbouring Hf)", "isotope": "14N", "quadrupole_coupling_size_MHz": 0.421, "highest_NQR_line_MHz": 0.315}}}, "ground_state": {"method": "r²SCAN", "program": "dft", "energy_above_hull_meV_per_atom": 67, "magnetic_order": "ferromagnetic", "kind_of_order_is_decided_in_this_method": false}, "notes_on_the_results": {"notes": ["By Löwdin's projections, N's p orbital along the axis of Vzz holds 1.42 electrons, and the two across it 1.43 each on average. These counts move charge from anions to cations, so they compare only between sites with like neighbours, and to about 0.03 electron. In our tests an imbalance of under 0.2 electron followed the gradient poorly.", "At Hf, Ti and Zn, a coarser mesh of k-points may change the gradient by up to a quarter, or by 0.04 × 10²¹ V/m² where it is small.", "The remaining notes are on the crystal's structure and ground state.", "The magnetic order is undecided, since the lowest states are too close to rank with confidence. DFT often gives a metal weak moments that the real one lacks, so this one's may not be real."]}, "run_times": {"this_property": ["r²SCAN single point with electric field gradients (5 atoms, 5,096 k-points, spin-polarised): 31 s on 16 vCPUs (AMD EPYC).", "r²SCAN single point with electric field gradients (5 atoms, 2,420 k-points, spin-polarised): 73 s on 4 vCPUs (AMD EPYC).", "r²SCAN single point (5 atoms, 1,152 k-points, spin-polarised): 42 s on 4 vCPUs (AMD EPYC).", "Together these used 16 vCPU-minutes."]}}